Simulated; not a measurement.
{"film": "amorphous In–Zn oxide (In:Zn = 5:1)", "defect": "one H in an oxygen vacancy", "method": "Plane-wave PAW DFT in VASP 6.6.1, with the potentials In_d, Ga_d_GW, Zn, O and H, at 450 eV, in a periodic amorphous cell of about 72 metal atoms, made self-consistent at the one k-point (¼, ¼, ¼). Each run begins with a rough one in PBEsol, which in a charged cell gives a BRMIX warning, as it starts from neutral atoms. Every run is a single point at a structure that r²SCAN relaxed in our DFT code, in a cell that a learned potential had quenched. A defect's structure is a minimum from a search about one site. It needn't be the lowest there, nor its charge the stable one. The cell has one defect for about 100 O, and a uniform background cancels any charge. Its O are matched to the perfect film's by the least movement, which also names any vacant site, and a distance from the defect is from the nearest of that site and its H. r²SCAN and LAK are meta-GGAs, and HSE06 is a screened hybrid. A hyperfine coupling, as ESR or ENDOR sees it, is between the cell's one unpaired electron and a nucleus, with the atoms at rest, scalar relativity and no spin–orbit coupling. It has an isotropic (Fermi contact) part and a dipolar one, and its principal values include both. The core's polarisation is included for O, and left out for the metals. The nuclear g-factors are 5.586 for ¹H, −0.758 for ¹⁷O, 1.231 for ¹¹⁵In, 1.344 for ⁶⁹Ga and 0.350 for ⁶⁷Zn, from PySCF's table. An atom's spin is that within its own sphere, so the atoms' spins add up to less than one, and H's small sphere holds only about 37% of a neutral H atom's. The spread is the share of the atoms over which the spin lies, by the participation ratio of their spins' sizes. The pattern's standard deviation is that in field of all the ESR lines together, resolved splittings included, from the couplings of all the cell's In, Ga and H, taken as those isotopes, over all directions, at a g of 2 and in a much greater field. It isn't one line's width, and where one nucleus gives most of it, ESR may see separate lines. In, Ga and Zn count as bonded to O within 2.65, 2.35 and 2.5 Å, and to H within 2.45, 2.2 and 2.25, and H to O within 1.3.", "film's_making": "The film is modelled by 7 cubic, periodic and stoichiometric cells of 174 atoms, with no surface and no hydrogen of their own. A learned potential cooled each from a melt, at 30 K/ps from 1,900 to 700 K, at no pressure. Most compositions were cooled more slowly, but those like this one then tend to crystallise. 1 more of this film's cells was dropped for beginning to crystallise. r²SCAN relaxed the cells to zero pressure, though a cube keeps a shear stress of about 1 GPa, and aged them: it put a vacancy (neutral, and +2) or a proton at each O, or a hydride beside each metal atom, relaxed, undid that and relaxed again, and kept any form that was over 0.04 eV lower with no O–O or metal–metal bond. A wider search can still find lower ones. A sputtered or ALD film isn't made so, and its structure may differ.", "known_errors": "Such a form is almost never the stable one, and many sites have none. Of about 2,100, 99% lay over the mean of the two neighbouring charges in HSE06, and a neutral H atom by 1.7 to 3.2 eV. In eight small radicals in r²SCAN, each element's largest principal values were on average within 3% of those of PySCF with all electrons. In another, whose spin lies in a p orbital of O, r²SCAN's isotropic part there was 50% too large, and HSE06's 4%. At a Zn with spin in its d shell, the core's term that is left out can exceed the isotropic coupling. In six defects' cells in r²SCAN, four k-points moved the largest isotropic coupling by at most 3%, though in three the gap closed, so a larger cell, which wasn't tried, might not hold the electron so. LAK's and HSE06's values are at r²SCAN's structure, and would differ at their own. No second code has repeated a film.", "lab_check": "Against the largest principal values at ten nuclei, of interstitial Zn in ZnSe, H in CaF₂, muonium in MgO and the radicals ZnH, GaO and InO, HSE06's median miss was 5%, with eight within 30%, which passes our bars of 15% and three quarters. r²SCAN's was 5%, and LAK's 6%. But the only Ga and In among them, in GaO and InO, were 46 and 68% too small in HSE06, 30 and 44% in r²SCAN, and 10 and 12% in LAK. We found no measured coupling of a vacancy, or in a film.", "series": "Hyperfine couplings: single H atoms in oxygen vacancies in amorphous In–Zn oxide (In:Zn = 5:1)", "cell": {"name": "cell 6, site 133, from a later search", "atoms_with_no_defect": "In60 Zn12 O102", "side_Å": 13.24, "film's_density_g/cm³": 6.63}, "charge": "0", "hydrogen_is": "H on metal", "metals_about_the_vacant_site_in_the_perfect_film": "In3Zn", "atoms_within_4_Å_of_the_defect_or_described_below,_by_their_numbers_in_this_cell,_xyz_in_Å": "the vacant site: -1.44 -1.71 -1.21; H 173: 0.00 0.00 0.00; In 49: -0.05 -3.08 -1.25; In 40: 1.26 -0.99 1.30; In 16: 1.05 1.35 -1.30; In 31: -2.04 -0.38 0.87; O 129: -2.94 -0.47 -2.58; In 15: -3.81 -2.09 -1.52; In 30: -0.74 -0.68 -3.39; O 118: 2.60 0.00 -0.08; O 75: -2.28 1.44 0.05; O 170: -0.77 -1.58 2.11; O 148: -0.11 -2.73 -3.46; O 87: -3.91 -1.15 0.34; O 124: 1.40 -0.30 -2.61; O 157: -3.39 -3.37 -3.01; O 96: -0.85 1.31 -2.74; O 73: 0.32 3.15 -0.33; O 164: 0.94 -3.08 0.69; O 166: -0.81 -4.99 -1.47; O 133: 1.89 0.22 2.76; O 125: -4.06 -3.94 0.01; Zn 61: -2.51 -4.97 -2.48; In 12: -2.90 1.58 -1.96; Zn 63: -1.66 3.28 0.26; O 172: 2.02 -3.02 -1.78; In 46: 3.14 -1.21 -1.68; O 167: -2.61 0.32 2.71; O 131: -2.07 -1.55 -4.98; In 32: 1.91 -3.43 -3.92; In 54: -1.18 -3.57 -5.20", "about_this_form": ["A wider search in r²SCAN has since found a lower form at this site and charge.", "In r²SCAN this form's highest filled level lies over the conduction edge or within 0.3 eV of it, so in a larger cell the band may take its electrons."], "electrons": "one more than O²⁻, OH⁻, H⁻ and H₂ need", "spin's_spread": {"r²SCAN": 0.04, "LAK": 0.037, "HSE06": 0.033}, "atom_with_the_most_spin_in_its_sphere": {"r²SCAN": "In 49", "LAK": "In 49", "HSE06": "In 49"}, "nuclei,_which_are_any_H_and_the_atoms_with_the_most_spin_or_contact_density": [{"nucleus": "¹H of atom 173", "neighbours_(and_how_many_O_each_metal_has)": "In at 2.07 Å (5 O), In at 2.15 Å (5 O), In at 2.25 Å (4 O); nearest O at 2.60 and 2.69 Å", "spin_in_s,_p_and_d": {"r²SCAN": "0.020 0.000 0.000", "LAK": "0.019 0.000 0.000", "HSE06": "0.017 0.000 0.000"}, "isotropic_coupling_MHz": {"r²SCAN": 79.0, "LAK": 74.2, "HSE06": 66.8}, "principal_values_MHz": {"r²SCAN": [76.6, 77.5, 82.8], "LAK": [71.8, 72.9, 78.1], "HSE06": [64.2, 65.0, 71.3]}}, {"nucleus": "¹¹⁵In of atom 49", "neighbours": "O at 2.06, 2.14, 2.18 and 2.24 Å; nearest metal In at 3.29 Å", "from_the_defect_Å": 1.95, "in_the_perfect_film": "O at 2.03, 2.07, 2.10, 2.18 and 2.26 Å; nearest metal In at 3.21 Å", "moved_from_there_Å": 0.12, "spin_in_s,_p_and_d": {"r²SCAN": "0.110 0.082 0.003", "LAK": "0.119 0.092 0.000", "HSE06": "0.128 0.081 0.006"}, "isotropic_coupling_MHz": {"r²SCAN": 3409, "LAK": 3497, "HSE06": 3600}, "principal_values_MHz": {"r²SCAN": [3323, 3326, 3579], "LAK": [3402, 3407, 3682], "HSE06": [3509, 3513, 3779]}}, {"nucleus": "¹⁷O of atom 148", "neighbours_(and_how_many_O_each_metal_has)": "In at 2.14 Å (6 O), In at 2.19 Å (6 O), In at 2.21 Å (6 O), In at 2.24 Å (4 O)", "from_the_defect_Å": 2.81, "in_the_perfect_film": "In at 2.14 Å (6 O), In at 2.15 Å (7 O), In at 2.19 Å (6 O), In at 2.26 Å (5 O)", "moved_from_there_Å": 0.09, "spin_in_s,_p_and_d": {"r²SCAN": "0.007 0.052 0.000", "LAK": "0.007 0.057 0.000", "HSE06": "0.008 0.053 0.000"}, "isotropic_coupling_MHz": {"r²SCAN": -64.4, "LAK": -66.0, "HSE06": -68.1}, "principal_values_MHz": {"r²SCAN": [-54.1, -54.4, -84.8], "LAK": [-55.8, -56.0, -86.4], "HSE06": [-57.2, -57.6, -89.6]}}, {"nucleus": "¹⁷O of atom 164", "neighbours_(and_how_many_O_each_metal_has)": "In at 2.15 Å (6 O), In at 2.18 Å (4 O), In at 2.20 Å (5 O), In at 2.22 Å (6 O)", "from_the_defect_Å": 3.3, "in_the_perfect_film": "In at 2.14 Å (6 O), In at 2.16 Å (6 O), In at 2.18 Å (5 O), In at 2.27 Å (6 O)", "moved_from_there_Å": 0.11, "spin_in_s,_p_and_d": {"r²SCAN": "0.005 0.041 0.000", "LAK": "0.005 0.045 0.000", "HSE06": "0.005 0.041 0.000"}, "isotropic_coupling_MHz": {"r²SCAN": -41.7, "LAK": -43.8, "HSE06": -43.8}, "principal_values_MHz": {"r²SCAN": [-33.5, -33.6, -57.9], "LAK": [-35.5, -35.7, -60.1], "HSE06": [-35.4, -35.6, -60.5]}}, {"nucleus": "¹¹⁵In of atom 31", "neighbours": "O at 2.02, 2.05, 2.10 and 2.13 Å; H at 2.25 Å; nearest metal Zn at 2.97 Å", "from_the_defect_Å": 2.25, "in_the_perfect_film": "O at 2.08, 2.10, 2.11, 2.17 and 2.18 Å; nearest metal Zn at 3.04 Å", "moved_from_there_Å": 0.41, "spin_in_s,_p_and_d": {"r²SCAN": "0.002 0.002 0.003", "LAK": "0.001 0.001 0.003", "HSE06": "0.002 0.003 0.003"}, "isotropic_coupling_MHz": {"r²SCAN": 62.5, "LAK": 31.9, "HSE06": 66.0}, "principal_values_MHz": {"r²SCAN": [56.9, 57.2, 73.5], "LAK": [25.9, 26.7, 43.1], "HSE06": [59.8, 59.8, 78.3]}}, {"nucleus": "¹¹⁵In of atom 54", "neighbours": "O at 2.02, 2.14, 2.21, 2.22, 2.37 and 2.51 Å; nearest metal In at 3.25 Å", "from_the_defect_Å": 4.41, "in_the_perfect_film": "O at 2.04, 2.18, 2.19, 2.25, 2.39 and 2.42 Å; nearest metal In at 3.28 Å", "moved_from_there_Å": 0.11, "spin_in_s,_p_and_d": {"r²SCAN": "0.002 0.001 0.001", "LAK": "0.002 0.001 0.001", "HSE06": "0.002 0.001 0.001"}, "isotropic_coupling_MHz": {"r²SCAN": 67.5, "LAK": 51.4, "HSE06": 62.8}, "principal_values_MHz": {"r²SCAN": [65.4, 65.9, 71.2], "LAK": [49.2, 49.7, 55.4], "HSE06": [60.6, 61.0, 66.9]}}, {"nucleus": "¹¹⁵In of atom 32", "neighbours": "O at 2.13, 2.18, 2.18, 2.18, 2.19 and 2.29 Å; nearest metal In at 3.09 Å", "from_the_defect_Å": 4.64, "in_the_perfect_film": "O at 2.11, 2.14, 2.19, 2.20, 2.20 and 2.28 Å; nearest metal In at 3.07 Å", "moved_from_there_Å": 0.09, "spin_in_s,_p_and_d": {"r²SCAN": "0.002 0.000 0.001", "LAK": "0.002 0.000 0.001", "HSE06": "0.002 0.000 0.001"}, "isotropic_coupling_MHz": {"r²SCAN": 72.0, "LAK": 55.3, "HSE06": 67.3}, "principal_values_MHz": {"r²SCAN": [70.6, 71.3, 74.0], "LAK": [53.8, 54.5, 57.5], "HSE06": [65.8, 66.5, 69.5]}}], "ESR_pattern's_standard_deviation_mT": {"whole": {"r²SCAN": 350.5, "LAK": 359.3, "HSE06": 370.0}, "without_the_nucleus_that_adds_most": {"r²SCAN": 18.1, "LAK": 12.5, "HSE06": 16.8}}, "run_times": ["r²SCAN single point with spin, and hyperfine couplings, in VASP (174 atoms): 2,531 s on 16 vCPUs (AMD EPYC).", "LAK single point with spin, and hyperfine couplings, in VASP (174 atoms): 3,527 s on 16 vCPUs (AMD EPYC).", "HSE06 single point with spin, and hyperfine couplings, in VASP (174 atoms): 2,711 s on 32 vCPUs (Intel Xeon)."]}